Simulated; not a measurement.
{"material": "amorphous Si₈₉Y₁₁ oxide", "family": "silicate glasses and oxynitrides", "design": {"base": "Si", "second": "Y", "second_percent": 11, "third": null, "third_percent": 0, "fourth": null, "fourth_percent": 0, "nitrogen": 0}, "nominal_atomic_percent": {"O": 66.04, "Si": 30.22, "Y": 3.74}, "method": "One cell of this glass, which learned potentials quenched from the melt and DFT then relaxed. One cell's values scatter about the glass's. Springs kept the hot anions from pairing. So fast a quench leaves more disorder than a real glass has, and the composition may really crystallise or unmix. VASP then calculated the cells in r²SCAN+rVV10 at one k-point, without spin. A cell counts as relaxed if no force is over 0.15 eV/Å. A learned potential proposes how the ions follow a strain or a field, and directions in which it slides are pinned. That can leave one cell's modulus a fifth too high. The moduli are Voigt's averages, an upper bound. Neighbours are counted within 1.32 times the cation's usual distance to its three nearest anions, and their means are over the cations. The mean bond length averages each kind of bond's median. The formation energy is from the elements' crystals and molecules, whose runs had their own cutoff and k-meshes, with no correction. The electrons' responses are plain r²SCAN's. The spectrum is of independent electrons on a finer mesh, with the empty bands raised by HSE06's shift. Tauc's line is fitted where α is 30,000 to 200,000 per cm, and no gap is given where it ends well below the cells' lowest transitions. The index is at 633 nm, from ε∞ in a finite field, with that spectrum's dispersion.", "check_against_measurements": {"summary": "Against measurements on dense films and bulk glasses of oxides and oxynitrides, this method's mean error, and its root-mean-square error in a change, were: density 1% low and 5% (45 cases); Young's modulus 18% low and 21% (29 cases); index 1% high and 3% (34 cases); dielectric constant κ 3% low and 37% (76 cases); Tauc gap 13% low and 23% (31 cases, and 1 with no value). Over amorphous materials of all sorts, they were 1% high and 2% for 50 bond lengths, and 1% high and 13% for 53 coordination numbers. No formation energy or thermal conductivity was compared.", "properties": {"density": {"bar": "met", "least_change_taken_as_resolved": "12%"}, "Young's modulus": {"bar": "missed, with an error in a change of 21% (23% among films), against a bar of 11% and 64% for predicting no change", "least_change_taken_as_resolved": "26%"}, "refractive index": {"bar": "missed, with an error in a change of 4.1% among films, against a bar of 3.5% and 19% for predicting no change", "least_change_taken_as_resolved": "7%"}, "dielectric constant κ": {"bar": "missed, with an error in a change of 37% (45% among films), against a bar of 15% and 90% for predicting no change", "least_change_taken_as_resolved": "45%"}, "Tauc gap": {"bar": "missed, with an error in a change of 23%, against a bar of 9% and 39% for predicting no change", "least_change_taken_as_resolved": "26%"}, "mean bond length": {"bar": "missed, with an error in a change of 2.7% among films, against a bar of 2% and 22% for predicting no change", "least_change_taken_as_resolved": "4%"}, "mean coordination number": {"bar": "missed, with an error in a change of 13% (15% among films), against a bar of 10% and 69% for predicting no change", "least_change_taken_as_resolved": "17%"}}}, "atoms_in_the_cell": {"O": 68, "Si": 31, "Y": 4}, "density_g_per_cm3": 2.417, "youngs_modulus_gpa": 57.356, "mean_coordination": 4.171, "mean_bond_length_angstrom": 1.719, "formation_energy_ev_per_atom": -3.038, "static_dielectric_constant": 4.61, "refractive_index": 1.496, "tauc_gap_ev": 6.237, "bulk_modulus_gpa": 29.633, "shear_modulus_gpa": 24.357, "electronic_dielectric_constant": 2.209, "hse06_gap_between_levels_at_gamma_ev": 5.58, "failures": [], "structure_from_the_learned_potential": {"cubic_cell_side_angstrom": 11.716, "positions_angstrom": {"O": [[9.983, 10.037, 5.68], [1.205, 10.292, 9.844], [9.479, 8.063, 7.477], [8.104, 0.609, 10.143], [10.057, 4.967, 4.854], [7.555, 9.982, 11.31], [9.77, 1.515, 8.611], [7.22, 4.713, 10.384], [2.091, 6.823, 1.349], [5.592, 11.624, 10.769], [2.9, 6.695, 3.862], [3.811, 8.683, 2.352], [5.018, 0.837, 2.13], [1.676, 4.439, 3.37], [7.612, 6.18, 2.014], [1.184, 4.851, 8.469], [7.367, 0.489, 0.851], [2.567, 6.43, 10.563], [3.863, 3.372, 2.053], [10.015, 6.273, 9.36], [1.56, 4.391, 0.335], [8.92, 8.024, 0.731], [1.634, 2.028, 2.2], [10.185, 6.481, 2.601], [2.038, 5.148, 5.905], [10.761, 8.723, 9.711], [4.229, 7.951, 9.181], [10.488, 11.251, 10.312], [3.413, 5.952, 7.977], [6.424, 3.055, 1.728], [5.872, 2.911, 4.194], [8.41, 3.381, 3.695], [7.563, 4.822, 5.714], [0.096, 6.447, 11.339], [0.841, 10.595, 5.764], [11.131, 10.534, 7.924], [4.928, 4.563, 5.863], [10.294, 1.837, 11.345], [0.361, 6.514, 4.412], [4.648, 2.198, 11.563], [3.318, 11.152, 5.324], [7.349, 1.014, 3.295], [11.41, 3.11, 7.555], [9.181, 2.839, 6.241], [5.403, 9.05, 4.485], [6.003, 6.924, 5.638], [5.68, 3.482, 8.537], [4.903, 2.018, 6.437], [4.93, 5.552, 10.087], [3.121, 3.369, 7.645], [5.429, 9.11, 7.192], [6.226, 10.332, 2.445], [8.188, 8.013, 9.808], [9.668, 7.565, 4.901], [2.806, 9.234, 7.078], [10.761, 0.807, 6.251], [4.73, 6.373, 1.925], [3.874, 10.374, 9.099], [2.133, 11.687, 7.801], [6.429, 7.666, 0.145], [9.497, 5.499, 0.214], [4.424, 1.39, 8.955], [7.644, 8.964, 5.817], [11.076, 4.131, 10.185], [1.126, 2.377, 9.742], [6.458, 5.771, 7.885], [2.892, 0.38, 10.632], [3.276, 2.754, 4.449]], "Si": [[2.412, 4.814, 7.431], [6.089, 8.535, 5.837], [4.415, 0.969, 10.498], [4.509, 2.581, 7.904], [2.469, 11.165, 9.324], [4.664, 3.065, 5.22], [2.507, 3.089, 2.997], [1.585, 5.951, 0.062], [6.218, 5.476, 6.301], [6.184, 4.857, 9.202], [1.749, 5.683, 4.407], [8.823, 3.988, 5.168], [7.766, 8.4, 11.315], [4.919, 2.35, 1.437], [9.61, 7.795, 9.057], [10.594, 5.587, 10.703], [9.096, 6.53, 1.418], [4.087, 9.128, 8.098], [3.715, 6.474, 9.475], [0.357, 3.543, 8.984], [10.265, 2.047, 7.177], [3.323, 7.116, 2.337], [2.304, 10.705, 6.474], [7.092, 2.619, 3.229], [9.707, 0.969, 10.156], [11.109, 10.953, 6.388], [9.212, 8.655, 5.998], [10.493, 6.379, 4.189], [6.579, 0.136, 2.179], [11.342, 10.204, 9.469], [7.161, 11.513, 11.122]], "Y": [[0.623, 2.481, 0.124], [6.211, 5.398, 0.456], [6.125, 8.055, 2.408], [4.134, 10.501, 3.528]]}}, "structure_relaxed_by_dft": {"cubic_cell_side_angstrom": 11.671, "positions_angstrom": {"O": [[9.96, 9.986, 5.624], [1.178, 10.295, 9.815], [9.459, 8.01, 7.42], [8.022, 0.649, 10.085], [10.055, 4.946, 4.823], [7.554, 9.962, 11.27], [9.724, 1.523, 8.568], [7.241, 4.716, 10.326], [2.069, 6.734, 1.37], [5.544, 11.569, 10.802], [2.934, 6.6, 3.866], [3.785, 8.609, 2.355], [4.994, 0.852, 2.114], [1.624, 4.395, 3.379], [7.609, 6.204, 2.052], [1.193, 4.799, 8.488], [7.367, 0.503, 0.864], [2.553, 6.358, 10.544], [3.842, 3.386, 2.06], [9.96, 6.228, 9.323], [1.544, 4.307, 0.331], [8.936, 7.993, 0.69], [1.651, 1.978, 2.196], [10.21, 6.452, 2.566], [2.01, 5.102, 5.912], [10.731, 8.675, 9.658], [4.169, 7.938, 9.181], [10.381, 11.196, 10.255], [3.415, 5.911, 7.965], [6.414, 3.058, 1.707], [5.853, 2.939, 4.156], [8.404, 3.377, 3.656], [7.54, 4.844, 5.647], [0.073, 6.366, 11.309], [0.85, 10.575, 5.72], [11.085, 10.506, 7.876], [4.906, 4.562, 5.847], [10.224, 1.819, 11.321], [0.385, 6.525, 4.416], [4.639, 2.235, 11.512], [3.331, 11.128, 5.297], [7.306, 1.008, 3.309], [11.376, 3.096, 7.5], [9.121, 2.847, 6.217], [5.378, 9.072, 4.468], [5.963, 6.929, 5.578], [5.671, 3.485, 8.508], [4.928, 2.01, 6.406], [4.945, 5.548, 10.061], [3.118, 3.324, 7.627], [5.397, 9.074, 7.189], [6.184, 10.286, 2.402], [8.15, 8.0, 9.742], [9.597, 7.53, 4.839], [2.773, 9.22, 7.069], [10.704, 0.812, 6.197], [4.734, 6.317, 1.902], [3.845, 10.368, 9.081], [2.125, 0.014, 7.763], [6.43, 7.638, 0.151], [9.423, 5.45, 0.223], [4.452, 1.367, 8.928], [7.61, 8.954, 5.806], [10.987, 4.07, 10.13], [1.077, 2.296, 9.705], [6.446, 5.777, 7.837], [2.869, 0.418, 10.613], [3.263, 2.742, 4.445]], "Si": [[2.408, 4.772, 7.431], [6.053, 8.537, 5.817], [4.4, 0.981, 10.477], [4.521, 2.558, 7.875], [2.441, 11.17, 9.295], [4.656, 3.064, 5.199], [2.489, 3.067, 2.997], [1.564, 5.873, 0.074], [6.195, 5.487, 6.251], [6.188, 4.86, 9.156], [1.743, 5.64, 4.414], [8.8, 3.993, 5.13], [7.755, 8.381, 11.261], [4.896, 2.369, 1.435], [9.574, 7.752, 9.002], [10.518, 5.521, 10.663], [9.086, 6.518, 1.418], [4.053, 9.11, 8.091], [3.703, 6.442, 9.464], [0.338, 3.491, 8.954], [10.213, 2.046, 7.13], [3.319, 7.036, 2.334], [2.306, 10.693, 6.441], [7.077, 2.619, 3.208], [9.634, 0.979, 10.11], [11.068, 10.917, 6.337], [9.173, 8.618, 5.952], [10.479, 6.363, 4.163], [6.552, 0.136, 2.176], [11.276, 10.172, 9.423], [7.13, 11.484, 11.092]], "Y": [[0.611, 2.393, 0.151], [6.25, 5.373, 0.458], [6.094, 8.02, 2.422], [4.077, 10.459, 3.478]]}}, "run_times": ["melt and quench on the learned potential PET-MAD-S 1.6 (with VASP's single points, to correct its pressure), 6 runs (98 to 103 atoms): 5,059 to 6,545 s each on 4 vCPUs (AMD EPYC).", "r²SCAN+rVV10 relaxation in VASP, 6 runs (98 to 103 atoms): 278 to 855 s each on 16 vCPUs (AMD EPYC, Intel Xeon).", "r²SCAN response to a field in VASP, 4 runs (100 to 103 atoms): 1,241 to 1,868 s each on 16 vCPUs (AMD EPYC, Intel Xeon).", "r²SCAN+rVV10 force constants in VASP, 4 runs (100 to 103 atoms): 629 to 836 s each on 16 vCPUs (AMD EPYC, Intel Xeon).", "r²SCAN+rVV10 elastic constants in VASP, 5 runs (98 to 103 atoms): 740 to 3,076 s each on 16 vCPUs (AMD EPYC, Intel Xeon).", "HSE06 levels in VASP, 4 runs (100 to 103 atoms): 157 to 246 s each on 16 vCPUs (AMD EPYC, Intel Xeon).", "r²SCAN optical spectrum in VASP, 4 runs (100 to 103 atoms): 540 to 932 s each on 16 vCPUs (AMD EPYC).", "r²SCAN response to a field in VASP (again, by damped steps, as the Born charges had missed their sum rule) (100 atoms): 1,736 s on 16 vCPUs (Intel Xeon).", "r²SCAN+rVV10 elastic constants in VASP, with no result: 735 s on 16 vCPUs (Intel Xeon)."]}